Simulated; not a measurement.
{"formula": "Ba2CaWN4", "space_group": "Fddd", "property": "Seebeck coefficient against doping and temperature", "of": {"carriers": "holes"}, "method": {"name": "Boltzmann equation at a constant relaxation time, on HSE06's bands with spin–orbit coupling, as our own script fitted them to its levels and r²SCAN's", "program": "The DFT code and BoltzTraP2 26.3.1", "known_error": "In our only tests with gaps over 1 eV in r²SCAN, on three oxides and TiCoSb, whose gaps reach 2.2 eV, it fell short of all 14 measured coefficients, typically by a third. Our checks add no k-points between the lines that a note describes, so a value can occasionally be off by several times what they show, above all where many bands cross near an edge, as in a supercell."}, "notes": ["Each mass is that of one parabolic band with as many holes and the same conductivity or Seebeck coefficient.", "The values without an axis are for grains of all orientations side by side.", "While one sign of carrier conducts, the coefficient depends on how the relaxation time changes with energy, and not on its length. The second set of values has scattering in proportion to the density of states, which in doped crystals missed measurements by more, nearly always falling short, and sometimes had the wrong sign.", "The highest power factor is sought among the dopings of 10¹⁷ to 10²¹ per cm³ that give the coefficient the carriers' own sign, and leave the Fermi level within 0.5 eV of the gap.", "Doping only moves the Fermi level in the static crystal's bands, which is crude at 10²¹ per cm³. Phonon drag and polarons are left out, and whether the crystal can be so doped or so heated isn't calculated.", "The remaining notes are on the crystal's structure and ground state.", "A real form can lie above another if it is made at high pressure or temperature. DFT can also misrank two forms, as r²SCAN puts rutile above anatase, and hcp Co above bcc.", "The gap in r²SCAN is typically 20 to 30% too narrow, by our tests."], "values": {"net_doping_per_cm3": [1e+18, 1e+19, 1e+20, 1e+21], "seebeck_coefficient_microvolt_per_K": {"300 K": [591, 394, 207, 62], "600 K": [678, 480, 284, 101], "900 K": [719, 521, 323, 130]}, "seebeck_coefficient_with_scattering_by_density_of_states_microvolt_per_K": {"300 K": [531, 335, 153, 37], "600 K": [624, 427, 233, 63], "900 K": [672, 473, 277, 88]}, "seebeck_coefficient_by_axis_microvolt_per_K": {"a": {"300 K": [601, 404, 218, 67], "600 K": [688, 489, 293, 102], "900 K": [721, 523, 324, 126]}, "b": {"300 K": [592, 395, 208, 64], "600 K": [680, 482, 286, 103], "900 K": [721, 522, 325, 131]}, "c": {"300 K": [576, 379, 189, 42], "600 K": [658, 460, 265, 95], "900 K": [711, 513, 316, 136]}}, "conductivity_over_relaxation_time_1e18_per_ohm_m_s": {"300 K": [0.02, 0.2, 1.9, 16], "600 K": [0.017, 0.17, 1.7, 14], "900 K": [0.014, 0.14, 1.3, 11]}, "conductivity_over_relaxation_time_by_axis_1e18_per_ohm_m_s": {"a": {"300 K": [0.019, 0.19, 1.9, 19], "600 K": [0.018, 0.18, 1.8, 16], "900 K": [0.015, 0.15, 1.5, 13]}, "b": {"300 K": [0.026, 0.26, 2.5, 22], "600 K": [0.022, 0.22, 2.2, 19], "900 K": [0.018, 0.18, 1.8, 15]}, "c": {"300 K": [0.014, 0.14, 1.3, 7.8], "600 K": [0.01, 0.1, 0.97, 6.9], "900 K": [0.0077, 0.077, 0.75, 5.9]}}, "fermi_level_below_the_valence_band_top_eV": {"300 K": [-0.11, -0.05, 0.02, 0.15], "600 K": [-0.28, -0.17, -0.04, 0.13], "900 K": [-0.48, -0.3, -0.12, 0.09]}, "conductivity_mass_in_electron_masses": {"300 K": [1.4, 1.4, 1.5, 1.8], "600 K": [1.7, 1.7, 1.7, 2.0], "900 K": [2.1, 2.1, 2.1, 2.5]}, "seebeck_mass_in_electron_masses": {"300 K": [2.1, 2.1, 2.2, 2.1], "600 K": [2.1, 2.1, 2.1, 1.8], "900 K": [1.9, 1.9, 1.9, 1.7]}, "highest_power_factor_over_relaxation_time_1e10_W_per_m_K2_s": {"300 K": 9.4, "600 K": 18, "900 K": 22}, "doping_at_that_power_factor_per_cm3": {"300 K": 3e+20, "600 K": 4e+20, "900 K": 5e+20}, "seebeck_coefficient_at_that_power_factor_microvolt_per_K": {"300 K": 137, "600 K": 172, "900 K": 187}, "gap_of_these_bands_eV": 2.87}, "structure": {"origin_choice": 2, "cell": {"a": 10.842, "b": 11.998, "c": 17.967}, "sites": [["Ba", "16e", 0.3049, 0.125, 0.125], ["Ba", "16g", 0.125, 0.125, 0.5133], ["Ca", "16g", 0.125, 0.125, 0.2859], ["W", "16f", 0.125, 0.3825, 0.125], ["N", "32h", 0.0147, 0.0261, 0.3828], ["N", "32h", 0.1163, 0.2919, 0.2093]], "relaxed_in": "r²SCAN", "starting_structure": "a measured one from the Crystallography Open Database"}, "ground_state": {"method": "r²SCAN", "program": "dft", "energy_above_hull_meV_per_atom": 12, "magnetic_order": "none"}, "notes_on_the_results": {"notes": ["The bands are r²SCAN's, corrected by a fit to HSE06's own levels at 34 k-points. Near the edges the fit misses a point that is left out of it by about 4 meV, on average.", "The bands have a gap of 2.87 eV, against a gap of 2.29 eV in r²SCAN with spin–orbit coupling.", "Within 0.3 eV of their top, the valence bands have maxima at a point near k = (0.87, 0, 0) (one valley), at the zone-boundary point k = (1, 0, 0) (one valley, 0.02 eV lower), at Γ (one valley, 0.29 eV lower) and at the zone-boundary point k = (0, 0, 1) (one valley, shared by 2 bands, 0.29 eV lower). Here k is in the reciprocal axes of the conventional cell. Valleys with a barrier of under 15 meV between them count as one. Where two bands cross, the interpolation can make the crossing look like a valley.", "The sums count the calculated bands' states within 1.2 eV of the band edges, with BoltzTraP2's limit on the Fermi function's argument (fd._FD_XMAX) set to 60. For the second set, our script finds the mean squared velocity at each energy in bins of 0.005 meV, on up to eight randomly shifted k-meshes.", "BoltzTraP2 interpolated the bands from 334 k-points that symmetry leaves distinct, and misses further points near the edges by about 1 meV. The crystal's lattice planes lie up to 9.0 Å apart, so each k-point near a band edge was put on a line of 12 across the zone, at right angles to those planes. As a check, the sums were repeated with lines of half as many, and with a Fourier series that is smoother from one line to the next, each time with other random shifts. That changes the given tables of Seebeck coefficients and conductivities by 2% or less, with a coefficient's size taken as at least 86 μV/K and at most 500.", "The remaining notes are on the crystal's structure and ground state.", "The crystal lies 12 meV per atom above another structure of this formula, one built by analogy with a form of Ba₂CaMoN₄, in space group Pbca."]}, "run_times": {"this_property": ["r²SCAN+SOC single point with band energies, 7 runs (32 atoms, 3×3×3 k-mesh): from 19 s (bands at 4 k-points) to 96 s (bands at 51 k-points) on 16 vCPUs (AMD EPYC), summing to 6.2 min.", "Gaussian-process model of a hybrid's correction to the bands, 3 runs: 1 to 2 s each on 4 vCPUs, summing to 5 s.", "HSE06+SOC single point with band energies, 5 runs (32 atoms, 9 k-points, bands at 6 k-points, light settings): 1.7 to 3.0 min each on 32 vCPUs (AMD EPYC), summing to 11 min.", "r²SCAN+SOC single point with band energies, 4 runs (32 atoms, 3×3×3 k-mesh): from 84 s to 7.5 min (both of those: bands at 47 k-points) on 16 vCPUs (Intel Xeon), summing to 17 min.", "BoltzTraP2, band interpolation and Boltzmann transport, 3 runs (32 atoms): from 14 s (20 bands, 233 irreducible k-points) to 16 s (21 bands, 334 irreducible k-points) on 4 vCPUs (Intel Xeon), summing to 44 s.", "BoltzTraP2, band interpolation and search for valleys (32 atoms, 21 bands, 153 irreducible k-points): 2 s on 4 vCPUs (Intel Xeon).", "Together these used 12 vCPU-hours."]}}